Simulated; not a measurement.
{"step": "SiH4* → SiH3* + H*", "covered_by": "F*, 21 in the cell, or 16.9 a nm²", "face": "tetragonal MoSi₂(112)", "about": "Part of a network of reactions for the thermal atomic layer deposition of MoSi2 on itself. The slab was cut from the crystal at rev-vdW-DF2's lattice (a = 3.215, c = 7.867 Å), and is 8.3 Å thick, with its lowest 57% of atoms held and Si outermost. In rev-vdW-DF2 it had the lowest surface energy of 19 endings of 9 low-index faces that aren't polar, each in its smallest cell, at chemical potentials midway between those of the film's equilibria with its two neighbouring solids. In rev-vdW-DF2's tests of this slab with Cl, CO and an adatom, a finer k-mesh than the energies' moved an energy of adsorption by up to 0.02 eV (1.8%), a wider cell (where the site was the same) by 0.03 eV (2.3%), and more held layers by 0.09 eV (7.4%), where the percentages are of those energies' mean size. Its outer atoms shift off their symmetric places, in patterns that lie within 0.02 eV a cell of one another. The film is taken to be this form of the crystal, though it may grow in another, or be amorphous.", "method": "Plane-wave PAW DFT in our DFT code. rev-vdW-DF2 made the structures and vibrations, from starts that learned potentials proposed, and r²SCAN+rVV10, optB88-vdW and RPBE are single points on those structures. optB88-vdW is close kin to rev-vdW-DF2, so their agreement shows little. RPBE has no dispersion, so it binds large fragments too weakly, to the slab and to each other. A star marks what is adsorbed. Energies are electronic, with no zero-point energy unless they say so. PET-MAD ran with D3 dispersion. The slab is Mo24Si60, with its lowest 48 atoms held, in a cell of 1.24 nm² by 25 Å, with a dipole correction. Its k-mesh is 2×2 shifted for structures and 3×3 for energies, which are extrapolated from a Gaussian smearing of 0.2 eV. Each energy had a search for lower electronic states. rev-vdW-DF2's also tested for a magnet, and the other methods have spin only where it found one. In a bond or a structure the slab's atoms are marked (s) and the layer's (l), and z is from the slab's highest atom under the layer alone. Atoms count as bonded within 1.22 times the sum of their covalent radii plus 0.1 Å, and hollows of different stacking aren't told apart. Wavenumbers are with the slab held still, so by the reduced mass the stretch of a bond to one of its atoms is too low, by up to about half where that atom is much the lighter. The layer is held still too, so the stretch of a heavy atom's bond to one of its light atoms can be several times too low. The layer's copies are spectators, and whatever the equation names is added to them. Every structure has that same count, which stay whole on the slab but are arranged anew, and its energy is taken against the layer alone, as its own search arranged it, which needn't be the lowest way. What is added can squeeze the spectators into the rest of a small cell, which can cost more than on a wide face at this coverage. Only a metal atom that is added, bare or in a complex, may bond to spectators, and not if one of its ligands is their like. Any other bond to one counts as another species, and so as another step. Whether such a layer would form, or last at a process's temperature, isn't tested here. Each reactant and product is at its lowest found, in a cell of its own with the whole layer. But SiH4* was sought by landing the free molecule, so a lower form may lie behind a barrier. A path may pass through such a form, and the values still count from the given one.", "the_layer_alone_in_rev-vdW-DF2": {"copies_by_their_bonds": {"F to 1 Si": 11, "F to 2 Si": 6, "F to 1 Mo and 1 Si": 4}, "it_rebuilds_the_face": "It moves atoms of the slab by up to about 1.4 Å."}, "search": "The learned potential PET-MAD began 18 scans and 40 guesses with the bonds half made, tried tops in 112 further arrangements of the spectators, and refined the lowest. DFT tried 2 of its lowest paths, and a lower one may exist. Moves between sites, of the spectators too, are taken to be faster than the step.", "known_errors": ["Against 15 barriers of small molecules on Ru, Rh, Ir and NiAl, derived from measurements (three are those of functionals that match molecular beams, one of them RPBE), the mean absolute error was 0.41 eV (46% of the mean size) in rev-vdW-DF2, 0.50 (55%) in r²SCAN+rVV10, 0.35 (39%) in optB88-vdW and 0.16 (18%) in RPBE. On average rev-vdW-DF2 put the 7 from the gas 0.56 eV (77%) too low, the 5 splittings on the surface 0.29 eV (31%) too low and the 3 recombinations 0.28 eV (22%) too high. In rev-vdW-DF2, 29 differences between them of over 0.2 eV (0.87 on average) were 58% off, and 86% had the right sign. So rev-vdW-DF2 missed our pass mark (0.2 eV and 25%, with differences under 50% off and 85% right in sign). RPBE met it. Trends between faces are barely tested. No measured case had a halogen, a precursor or a large ligand, or was on Mo or a silicide.", "That check is of clean faces. Among spectators only two values were checked, water's binding among O on Ru and CO's barrier to burning among O on Rh (with 0.44 of a layer, against the measured 0.5), and the mean absolute error was 0.18 eV (20% of the mean size) in rev-vdW-DF2, 0.33 (37%) in r²SCAN+rVV10, 0.18 (21%) in optB88-vdW and 0.27 (30%) in RPBE. These are too few for a pass.", "A lower arrangement may exist. A fragment that is no step's reactant has seldom had such a start.", "Of 161 random states and tops on covered faces, a search twice as long from another seed found one lower by over 0.1 eV for 29 (18%), by 1.12 eV at most, and only a higher one for 25. It found one for 1 of the 2 that had none.", "In 14 random cases with no spin in the narrower cells, VASP's r²SCAN+rVV10 gave the saddles' heights over their two ends within 0.008 eV of this program's on average (1.0% of their mean size), and 0.04 eV at worst."], "outcome": "The top is a saddle that was converged on DFT's forces, with a negative curvature along its mode. DFT relaxations from its two sides gave the structures before and after it. Those could stop at 0.05 eV/Å, so either may be a shelf and no true minimum.", "top_above_the_reactants_eV": {"covered": {"rev-vdW-DF2": 1.69, "r²SCAN+rVV10": 1.61, "optB88-vdW": 1.73, "RPBE": 2.36, "range": "0.75 eV, 41% of their mean size (0.12 eV without RPBE)"}, "clean": {"rev-vdW-DF2": 0.46, "r²SCAN+rVV10": 0.39, "optB88-vdW": 0.55, "RPBE": 0.6}}, "top_above_the_free_molecule_eV": {"covered": {"rev-vdW-DF2": 1.46, "r²SCAN+rVV10": 1.36, "optB88-vdW": 1.41, "RPBE": 2.49, "range": "1.13 eV, 67% of their mean size (0.10 eV without RPBE)", "signs": "agree"}, "clean": {"rev-vdW-DF2": 0.23, "r²SCAN+rVV10": 0.16, "optB88-vdW": 0.28, "RPBE": 0.7}}, "top_above_the_products_eV": {"covered": {"rev-vdW-DF2": 1.05, "r²SCAN+rVV10": 1.19, "optB88-vdW": 1.12, "RPBE": 1.32, "range": "0.27 eV, 23% of their mean size (0.14 eV without RPBE)"}, "clean": {"rev-vdW-DF2": 1.54, "r²SCAN+rVV10": 1.64, "optB88-vdW": 1.62, "RPBE": 1.69}}, "reaction_energy_eV": {"covered": {"rev-vdW-DF2": 0.64, "r²SCAN+rVV10": 0.42, "optB88-vdW": 0.61, "RPBE": 1.04, "range": "0.62 eV, 92% of their mean size (0.22 eV without RPBE)", "signs": "agree"}, "clean": {"rev-vdW-DF2": -1.08, "r²SCAN+rVV10": -1.25, "optB88-vdW": -1.06, "RPBE": -1.09}}, "rise_of_the_top_from_the_clean_face_eV": {"rev-vdW-DF2": 1.23, "r²SCAN+rVV10": 1.19, "optB88-vdW": 1.13, "RPBE": 1.79, "range": "0.66 eV, 49% of their mean size (0.10 eV without RPBE)", "signs": "agree"}, "rates": {"about": "By transition-state theory, at kT/h over the highest in free energy of the top and the two sides, with no tunnelling, diffusion or count of equivalent paths. Where two fragments meet, a constant is per site, and is to be multiplied by both coverages. The adsorbate's atoms vibrate harmonically on a rigid slab, with imaginary modes and those under 50 cm⁻¹ raised to that, which understates the entropy of what is loosely bound. They leave out the layer's own vibrations and the entropy of its arrangements.", "°C": [200, 300, 400], "forward": {"rev-vdW-DF2_zero_point_change_to_the_top_eV": -0.02, "rev-vdW-DF2_prefactor_over_the_top_at_300_°C_per_s": "7.4e+10", "log10_rate_constant_per_s": {"rev-vdW-DF2": [-6.9, -3.8, -1.7], "r²SCAN+rVV10": [-6.0, -3.1, -1.0], "optB88-vdW": [-7.3, -4.2, -2.0], "RPBE": [-14.0, -9.7, -6.7], "range": [8.0, 6.6, 5.7], "range_without_RPBE": [1.3, 1.1, 1.0]}}, "backward": {"rev-vdW-DF2_zero_point_change_to_the_top_eV": -0.05, "rev-vdW-DF2_prefactor_over_the_top_at_300_°C_per_s": "9.1e+12", "log10_rate_constant_per_s": {"rev-vdW-DF2": [2.2, 4.1, 5.5], "r²SCAN+rVV10": [0.7, 2.9, 4.4], "optB88-vdW": [1.4, 3.5, 4.9], "RPBE": [-0.7, 1.7, 3.5], "range": [2.9, 2.4, 2.0], "range_without_RPBE": [1.5, 1.2, 1.1]}}, "from_the_gas": {"about": "Of an ideal gas that is trapped at every collision, and then either leaves or takes this step, on 15 sites a nm². It assumes a free way to where the path begins, which may be a ready hole in the layer, so the real chance may be orders of magnitude lower.", "collisions_per_site_and_s_at_10_Pa": [14000.0, 13000.0, 12000.0], "log10_chance_per_collision_if_the_way_in_is_free": {"rev-vdW-DF2": [-18.7, -15.8, -13.8], "r²SCAN+rVV10": [-17.6, -14.9, -13.0], "optB88-vdW": [-18.2, -15.4, -13.4], "RPBE": [-29.6, -24.9, -21.5], "range": [12.0, 10.0, 8.5], "range_without_RPBE": [1.1, 0.9, 0.8]}}}, "in_rev-vdW-DF2": {"apart": {"SiH4*": "it lies clear of the slab", "H*": "H to 1 Mo and 1 Si", "SiH3*": "Si to 1 Si"}, "along_the_path": {"before": {"eV_against_the_top_on_the_structures_mesh": -1.27, "parting_Si1–H3_Å": 1.51, "bonded": "no bond to the slab"}, "top": {"eV_against_the_top_on_the_structures_mesh": 0.0, "parting_Si1–H3_Å": 2.05, "bonded": "Si to 1 Si; H to 1 Si"}, "after": {"eV_against_the_top_on_the_structures_mesh": -0.29, "parting_Si1–H3_Å": 2.96, "bonded": "Si to 1 Si; H to 1 Mo and 2 Si"}}, "at_the_top": {"bonds_to_the_slab_Å": {"Si1–Si(s)": [2.61], "H3–Si(s)": [1.57]}, "own_bonds_Å": {"Si1–H2": 1.48, "Si1–H4": 1.49, "Si1–H5": 1.48}, "bader_charge_e": -0.12, "bader_charges_e": {"Si1": 2.24, "H2": -0.59, "H3": -0.55, "H4": -0.61, "H5": -0.61}, "work_function_eV": {"the_layer_alone": 6.63, "with_it": 6.13}, "wavenumbers_cm-1": "727i 120 152 206 243 450 529 627 825 914 920 1846 2189 2225 2249", "to_the_nearest_spectators_Å": ["H3–F(l) 2.07", "H2–F(l) 2.37", "Si1–F(l) 2.89"], "structure_Å": "Si1 0.00 0.00 1.43; H2 1.13 0.80 1.97; H3 -1.02 0.09 -0.34; H4 -1.32 0.52 1.87; H5 0.13 -1.44 1.74; Si(s) 0.32 0.30 -1.14; F(l) -3.06 0.42 -0.19; F(l) 2.55 2.30 0.81; F(l) -0.36 2.81 0.85"}}, "notes": ["In RPBE the reactant lies above the free molecule at this structure, so barriers and rates from that state mean little there."], "notes_on_the_results": {"doubts": ["SiH4*, with the layer, moves an atom of the slab by about 1.37 Å, so it doesn't simply lie on the face as that was cut.", "H*, with the layer, moves an atom of the slab by about 1.49 Å, so it doesn't simply lie on the face as that was cut.", "SiH3*, with the layer, moves an atom of the slab by about 1.49 Å, so it doesn't simply lie on the face as that was cut.", "The top, with the layer, moves an atom of the slab by about 1.25 Å, so it doesn't simply lie on the face as that was cut."]}, "run_times": ["a search for a fragment's layers with the learned potential PET-MAD (113 atoms): 2,383 s on 16 vCPUs (AMD EPYC).", "anneals by molecular dynamics, and relaxations with a learned potential, and not DFT (105 atoms): 128 s on one shared H100.", "relaxations with a learned potential, and not DFT (105 atoms): 2 s on one shared H100.", "rev-vdW-DF2 relaxation of a slab in our DFT code, 5 runs (105 atoms): 60 to 156 s each on 16 vCPUs (AMD EPYC, Intel Xeon).", "rev-vdW-DF2 single point on a slab in our DFT code, with a search for lower electronic states, 3 runs (105 to 110 atoms): 41 to 203 s each on 16 vCPUs (AMD EPYC).", "a search for a fragment's poses with the learned potential PET-MAD (89 atoms): 135 s on 16 vCPUs (AMD EPYC).", "a search for a step's saddles with the learned potential PET-MAD, 2 runs (89 to 110 atoms): 824 to 1,974 s each on 16 vCPUs (AMD EPYC).", "a search for a fragment's poses among spectators with the learned potential PET-MAD (110 atoms): 1,388 s on 16 vCPUs (Intel Xeon).", "rev-vdW-DF2 search for a saddle and its ends in our DFT code, with the learned potential PET-MAD choosing the steps (110 atoms): 1,144 s on 16 vCPUs (Intel Xeon).", "r²SCAN+rVV10 single point on a slab in our DFT code, with a search for lower electronic states, 2 runs (105 to 110 atoms): 104 to 152 s each on 16 vCPUs (AMD EPYC).", "optB88-vdW single point on a slab in our DFT code, with a search for lower electronic states, 2 runs (105 to 110 atoms): 36 to 95 s each on 16 vCPUs (AMD EPYC, Intel Xeon).", "RPBE single point on a slab in our DFT code, with a search for lower electronic states, 2 runs (105 to 110 atoms): 29 to 55 s each on 16 vCPUs (AMD EPYC).", "rev-vdW-DF2 force constants of an adsorbate by finite differences in our DFT code (110 atoms): 268 s on 16 vCPUs (AMD EPYC)."]}